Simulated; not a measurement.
{"subject": "Diffusion of one Mo adatom at a close-packed step of Pt(100)", "series": ["Adatoms at a close-packed step of Pt(100), in which the adatom changes", "Mo adatoms at a close-packed step of metals' fcc (100) faces, in which the substrate's metal changes"], "substrate": "The cell has Pt₈₀ and one adatom, in 11.10 × 12.72 Å at 84°, and is 23.7 Å high. It was cut from the fcc crystal (a = 3.926 Å in r²SCAN+rVV10), with close-packed rows along x, and its lowest 40 atoms are held. The slab is the vicinal (9 1 1) face, whose straight steps have no kinks and lie only four or five rows apart. The clean slab was relaxed in each semilocal method, also from one random shake, which found nothing lower by over 0.02 eV. No other reconstruction was tried, whatever the real face does.", "method": {"r²SCAN+rVV10": "Plane-wave PAW in the DFT code, with a cutoff of 570 eV (the middle of a smooth one), 3 × 3 k-points centred on Γ, Gaussian smearing of 0.15 eV extrapolated to zero, and a dipole correction. Spin is collinear, with a free moment. Each site and saddle is converged to 0.03 eV/Å on DFT's own forces, and each saddle's DFT curvature along its path is negative or nearly zero, unless a doubt says otherwise. Forces had an SCF tolerance of 1e-6 eV an atom, which is looser than the default. Each energy had the default, and the program's search for lower electronic states.", "PBEsol": "Converged in the same way at its own lattice constant (-0.2%), with a cutoff of 420 eV. r²SCAN+rVV10's points didn't give its barriers, so it had a search of its own, from those paths.", "RPBE": "Converged in the same way at its own lattice constant (+1.7%), with a cutoff of 420 eV. r²SCAN+rVV10's points didn't give its barriers, so it had a search of its own, from those paths.", "search": "The learned potential PET-MAD-S v1.6.0 and then PET-OMat-S v1.0.0, corrected to this case's 49 r²SCAN+rVV10 points, proposed the structures. From 25 unlike places it found 4 sites and traced 6 paths between sites, and 1 exchange with one surface atom, of which DFT followed the lowest if it came within about 0.6 eV of the hops. Every energy here is DFT's, but which sites a saddle joins, and the stability of each point in other directions, rest on that corrected potential.", "left_out": "The energies have no zero-point or thermal part, and no spin–orbit coupling. The cell is neutral, and the surface has no defects but those named."}, "known_errors": ["Against 5 measured barriers along steps, r²SCAN+rVV10's median error is 35% (0.27 eV), and against 10 measured Ehrlich–Schwoebel barriers it is 0.15 eV (120% of their mean size), with 0.68 eV the worst. PBEsol's are 39% and 136%, and RPBE's 30% and 98%. Always guessing the median measured value would err by 18% and 0.05 eV (44%), so both miss our marks. It was noticed afterwards that one measured descent probably counts from a trap at the step's brink. Counted so, r²SCAN+rVV10's median error falls to 0.10 eV (85%), which still misses. Real steps have kinks, at which descent can be easier. On flat faces, mostly of metals, r²SCAN+rVV10's barriers have a median error of 26% against 87 measurements, which misses our mark of 20%.", "Against 26 measured adsorption energies of metal atoms, nearly all on metals, r²SCAN+rVV10's median error is 26% (0.53 eV; always guessing the measured median gives 15%), and it binds too strongly in 21. That misses our mark of 10%.", "A harder search from other starts, begun on another potential, was made for 7 random cases of this sort (1 slower one had not ended, and may do worse). It changed none of 27 barriers by over 0.03 eV, and 1 more had a value in only one of the searches. Rearranged structures are only met by chance, and it met one over 0.1 eV below the usual search's lowest in none of those cases.", "In 4 random cases at steps, one more layer with a finer k-mesh and more vacuum changed barriers by a mean of 0.02 eV (4% of their mean size) and at most 0.05 eV, and adsorption energies by a mean of 0.01 eV (1% or less of their mean size) and at most 0.01 eV. It changed one case's Ehrlich–Schwoebel barriers by more, from +0.09 to -0.06 eV by a hop, and from -0.07 to -0.16 by exchange. Wider terraces weren't tried. "], "meanings": "An adsorption energy is from the clean slab and the free atom, and is negative where the atom binds. The terrace's hop runs along the step, between the first and second rows behind the edge's own. A barrier for descending counts from the lowest site at the brink, or from the terrace's if the brink has none. An Ehrlich–Schwoebel barrier is the descent's saddle less that of the terrace's hop. In an exchange the adatom takes the place of an atom of the edge, and pushes it out to the step's foot. Exchange on the terrace and along the foot isn't covered, though on some (100) faces it is the terrace's easier move.", "doubts": ["Some of these results are doubtful; see the notes after them."], "energies_eV": {"barrier for hopping on the terrace": {"r²SCAN+rVV10": 1.708, "PBEsol": 1.78, "RPBE": 1.622}, "barrier for hopping along the step's foot": {"r²SCAN+rVV10": 1.095, "PBEsol": 1.113, "RPBE": 1.004}, "barrier for descending by a hop": {"r²SCAN+rVV10": 1.722, "PBEsol": 1.945, "RPBE": 1.637}, "Ehrlich–Schwoebel barrier, by a hop": {"r²SCAN+rVV10": 0.321, "PBEsol": 0.382, "RPBE": 0.247}, "barrier for descending by exchange": {"r²SCAN+rVV10": 0.258, "PBEsol": 0.155, "RPBE": 0.144}, "Ehrlich–Schwoebel barrier, by exchange": {"r²SCAN+rVV10": -1.143, "PBEsol": -1.408, "RPBE": -1.247}, "adsorption energy at the step's foot": {"r²SCAN+rVV10": -6.024, "PBEsol": -6.947, "RPBE": -5.471}, "adsorption energy in the rearranged structure": {"r²SCAN+rVV10": -6.719}}, "agreement_between_methods": ["The barrier for hopping along the step's foot spans 0.109 eV among these 3 methods, or 10% of their mean size.", "The adsorption energy at the step's foot spans 1.476 eV among these 3 methods, or 24% of their mean size.", "Of descent by a hop and descent by exchange, descent by exchange is lower in r²SCAN+rVV10, PBEsol and RPBE.", "They agree on the sign of each energy that more than one of them gives."], "sites_and_saddles_in_r²SCAN+rVV10": {"terrace site": {"nearest_neighbours_A": "2 Pt at 2.43, 2 Pt at 2.45", "distance_beyond_the_edge's_row_A": -4.12, "height_over_the_edge's_row_A": 1.59, "most_displaced_atom_of_the_slab": "Pt, by 0.23 Å", "adatom's_Bader_charge_e": 1.07, "adatom's_Hirshfeld_moment_muB": -1.05, "cell's_moment_muB": 5.26, "change_in_the_work_function_eV": -0.44, "atoms_around_the_adatom_A": "Mo 0.00 0.00 0.00; Pt -1.48 -1.24 -1.47; Pt 1.48 -1.24 -1.47; Pt -1.44 1.64 -1.09; Pt 1.45 1.64 -1.09; Pt 0.00 0.49 -3.28"}, "saddle on the terrace": {"energy_over_the_terrace_site_eV": 1.708, "nearest_neighbours_A": "2 Pt at 2.34", "distance_beyond_the_edge's_row_A": -4.07, "height_over_the_edge's_row_A": 1.82, "most_displaced_atom_of_the_slab": "Pt, by 0.30 Å", "adatom's_Bader_charge_e": 0.92, "adatom's_Hirshfeld_moment_muB": -2.37, "cell's_moment_muB": 3.36, "change_in_the_work_function_eV": -0.65, "adatom's_rough_share_of_the_motion_along_the_path": 0.92, "atoms_around_the_adatom_A": "Mo 0.00 0.00 0.00; Pt 0.00 1.87 -1.40; Pt 0.00 -1.38 -1.89; Pt -2.76 -1.14 -1.83; Pt 2.77 1.59 -1.46; Pt 2.77 -1.15 -1.84; Pt -2.76 1.61 -1.47; Pt -1.34 0.50 -3.52; Pt 1.35 0.49 -3.52"}, "site at the brink": {"energy_over_the_terrace_site_eV": 0.307, "nearest_neighbours_A": "2 Pt at 2.43, 2 Pt at 2.47", "distance_beyond_the_edge's_row_A": -1.4, "height_over_the_edge's_row_A": 1.56, "most_displaced_atom_of_the_slab": "Pt, by 0.28 Å", "adatom's_Bader_charge_e": 1.03, "adatom's_Hirshfeld_moment_muB": -1.09, "cell's_moment_muB": 3.81, "change_in_the_work_function_eV": -0.48, "atoms_around_the_adatom_A": "Mo 0.00 0.00 0.00; Pt 1.49 -1.22 -1.47; Pt -1.50 -1.22 -1.47; Pt -1.43 1.60 -1.22; Pt 1.43 1.60 -1.22; Pt 0.00 0.59 -3.33"}, "saddle of the descent by a hop": {"energy_over_the_terrace_site_eV": 2.029, "nearest_neighbours_A": "2 Pt at 2.34", "distance_beyond_the_edge's_row_A": 0.69, "height_over_the_edge's_row_A": 1.69, "most_displaced_atom_of_the_slab": "Pt, by 0.28 Å", "adatom's_Bader_charge_e": 0.85, "adatom's_Hirshfeld_moment_muB": -2.54, "cell's_moment_muB": 0.59, "change_in_the_work_function_eV": -0.8, "adatom's_rough_share_of_the_motion_along_the_path": 0.93, "atoms_around_the_adatom_A": "Mo 0.00 0.00 0.00; Pt -1.63 -0.41 -1.63; Pt 1.63 -0.41 -1.63; Pt 0.00 1.41 -3.03; Pt 0.00 -1.34 -3.69; Pt -1.40 -3.10 -2.11; Pt 1.39 -3.10 -2.11"}, "saddle of the descent by exchange": {"energy_over_the_terrace_site_eV": 0.565, "nearest_neighbours_A": "1 Pt at 2.32, 2 Pt at 2.41, 1 Pt at 2.77", "distance_beyond_the_edge's_row_A": -1.8, "height_over_the_edge's_row_A": 1.12, "most_displaced_atom_of_the_slab": "Pt, by 1.43 Å, with its neighbours 1 Mo at 2.32, 2 Pt at 2.53 Å", "adatom's_Bader_charge_e": 1.16, "adatom's_Hirshfeld_moment_muB": -0.97, "cell's_moment_muB": 6.11, "change_in_the_work_function_eV": -0.19, "adatom's_rough_share_of_the_motion_along_the_path": 0.62, "atoms_around_the_adatom_A": "Mo 0.00 0.00 0.00; Pt -1.63 -1.61 -0.33; Pt -0.98 2.08 -0.73; Pt 1.96 -0.87 -1.11; Pt 1.86 1.90 -0.77; Pt 0.43 0.85 -2.79; Pt 0.46 -1.85 -3.16; Pt -2.27 0.89 -2.81; Pt -3.84 -0.68 -1.14; Pt -0.81 -3.69 -1.52"}, "site at the step's foot": {"nearest_neighbours_A": "2 Pt at 2.48, 2 Pt at 2.49, 1 Pt at 2.69", "distance_beyond_the_edge's_row_A": 2.86, "height_over_the_edge's_row_A": -0.15, "most_displaced_atom_of_the_slab": "Pt, by 0.24 Å", "adatom's_Bader_charge_e": 1.14, "adatom's_Hirshfeld_moment_muB": -1.05, "cell's_moment_muB": 0.28, "change_in_the_work_function_eV": -0.28, "atoms_around_the_adatom_A": "Mo 0.00 0.00 0.00; Pt -1.44 1.68 -1.13; Pt 1.43 1.68 -1.13; Pt 1.51 -1.01 -1.71; Pt -1.51 -1.01 -1.71; Pt 0.00 -2.68 -0.23; Pt 0.00 0.51 -3.47; Pt 2.82 -2.88 -0.25; Pt -2.82 -2.88 -0.25"}, "saddle along the step's foot": {"energy_over_the_terrace_site_eV": 0.803, "nearest_neighbours_A": "1 Pt at 2.41, 2 Pt at 2.53, 1 Pt at 2.68", "distance_beyond_the_edge's_row_A": 2.34, "height_over_the_edge's_row_A": 0.25, "most_displaced_atom_of_the_slab": "Pt, by 0.40 Å", "adatom's_Bader_charge_e": 1.09, "adatom's_Hirshfeld_moment_muB": -1.74, "cell's_moment_muB": 0.56, "change_in_the_work_function_eV": -0.38, "adatom's_rough_share_of_the_motion_along_the_path": 0.7, "atoms_around_the_adatom_A": "Mo 0.00 0.00 0.00; Pt -0.35 -0.50 -2.34; Pt -0.33 2.10 -1.38; Pt 1.13 -2.21 -0.49; Pt -1.65 -2.05 -0.50; Pt 2.45 -0.34 -1.85; Pt 2.41 2.29 -1.63; Pt -3.15 -0.39 -1.98; Pt 1.09 1.12 -3.84; Pt -3.09 2.25 -1.68"}, "rearranged structure": {"energy_over_the_terrace_site_eV": -0.988, "nearest_neighbours_A": "1 Pt at 2.44, 1 Pt at 2.52, 1 Pt at 2.60, 1 Pt at 2.63, 1 Pt at 2.65, 1 Pt at 2.69, 1 Pt at 2.73, 1 Pt at 2.82", "distance_beyond_the_edge's_row_A": 4.29, "height_over_the_edge's_row_A": -1.8, "most_displaced_atom_of_the_slab": "Pt, by 2.40 Å, with its neighbours 1 Mo at 2.44, 2 Pt at 2.63, 1 Pt at 2.70 Å", "adatom's_Bader_charge_e": 1.37, "adatom's_Hirshfeld_moment_muB": 0.0, "change_in_the_work_function_eV": -0.22, "atoms_around_the_adatom_A": "Mo 0.00 0.00 0.00; Pt -1.26 0.99 1.84; Pt 0.00 -2.52 -0.07; Pt 2.60 0.02 0.13; Pt -1.37 1.54 -1.64; Pt 1.34 1.54 -1.68; Pt -1.37 -1.14 -2.01; Pt 1.37 -1.17 -2.06; Pt 0.09 2.78 0.47; Pt -2.93 -0.05 0.09; Pt 2.76 -2.62 -0.18; Pt -2.79 -2.66 -0.22; Pt 0.00 0.51 -3.84; Pt 2.81 2.70 0.42; Pt -2.82 2.70 0.45"}}, "clean_surface": {"work_function_eV": {"r²SCAN+rVV10": 5.72, "PBEsol": 5.71, "RPBE": 5.43}}, "free_atom": {"moment_muB": {"r²SCAN+rVV10": 6.0, "PBEsol": 6.0, "RPBE": 6.0}}, "notes_on_the_results": {"doubts": ["The search met a structure in which the atom has gone beneath the surface, or displaced or reacted with its atoms, and which is 0.69 eV lower in r²SCAN+rVV10, 0.78 eV lower in PBEsol and 0.96 eV lower in RPBE. So any barriers are those of a metastable adatom, and the barrier to that structure, which wasn't calculated, may be lower.", "In r²SCAN+rVV10, PBEsol and RPBE a path between sites leads down into a rearranged structure, on the corrected potential. It wasn't counted as a hop, so the atom may well sink or react before it hops, and no rates are given.", "The separate search in PBEsol and RPBE gave a lower barrier for descending by exchange. Its saddle isn't quite r²SCAN+rVV10's, so the difference may be a missed path's, and not the functional's.", "For the clean slab, the program warned in r²SCAN+rVV10 that it couldn't rule out a lower magnetic state.", "For the rearranged structure, the program warned in r²SCAN+rVV10 that it couldn't confirm the electronic state as the lowest.", "The methods give the adatom unlike spins at its lowest site, with 1.0 μB in r²SCAN+rVV10, 0.0 μB in PBEsol and 0.7 μB in RPBE."]}, "run_times": ["r²SCAN+rVV10 relaxation of a bulk metal in the DFT code (1 atoms): 10 s on 8 vCPUs (AMD EPYC).", "r²SCAN+rVV10 relaxation of a clean slab (80 atoms): 2,589 s on 16 vCPUs (AMD EPYC).", "search for sites and paths on the learned potential PET-MAD-S v1.6.0 (81 atoms): 657 s on 8 vCPUs (AMD EPYC).", "r²SCAN+rVV10 single points that steer the search in the DFT code, 7 runs (81 atoms): 17 to 50 s each on one H100.", "search for sites and paths on the learned potential PET-OMat-S v1.0.0, corrected to the DFT points so far, 9 runs (81 atoms): 130 to 1,027 s each on 8 vCPUs (AMD EPYC, Intel Xeon).", "r²SCAN+rVV10 points that settle a minimum, and its search for lower states, in the DFT code, 4 runs (81 atoms): 70 to 98 s each on one H100.", "r²SCAN+rVV10 points that settle a saddle, and its search for lower states, in the DFT code, 6 runs (81 atoms): 87 to 469 s each on one H100.", "r²SCAN+rVV10 single point of a clean slab, with the search for lower states, in the DFT code (80 atoms): 2,770 s on 16 vCPUs (Intel Xeon 6975P-C).", "r²SCAN+rVV10 states of a free atom in the DFT code (1 atoms): 34 s on 8 vCPUs (AMD EPYC).", "r²SCAN+rVV10 single points for the adatom's vibrations in the DFT code, 6 runs (81 atoms): 55 to 83 s each on one H100.", "PBEsol relaxation of a bulk metal in the DFT code (1 atoms): 7 s on 8 vCPUs (AMD EPYC).", "PBEsol relaxation of a clean slab, 2 runs (80 atoms): 91 to 442 s each on 16 vCPUs (AMD EPYC, Intel Xeon).", "PBEsol single point of a clean slab, with the search for lower states, in the DFT code (80 atoms): 520 s on 16 vCPUs (Intel Xeon).", "PBEsol states of a free atom in the DFT code (1 atoms): 10 s on 8 vCPUs (AMD EPYC).", "PBEsol points that settle a minimum, and its search for lower states, in the DFT code, 4 runs (81 atoms): 26 to 70 s each on one H100.", "PBEsol points that settle a saddle, and its search for lower states, in the DFT code, 5 runs (81 atoms): 29 to 70 s each on one H100.", "PBEsol single points that steer the search in the DFT code, 2 runs (81 atoms): 14 to 19 s each on one H100.", "RPBE relaxation of a bulk metal in the DFT code (1 atoms): 8 s on 8 vCPUs (AMD EPYC).", "RPBE relaxation of a clean slab, 2 runs (80 atoms): 91 to 524 s each on 16 vCPUs (Intel Xeon, Intel Xeon 6975P-C).", "RPBE single point of a clean slab, with the search for lower states, in the DFT code (80 atoms): 491 s on 16 vCPUs (Intel Xeon).", "RPBE states of a free atom in the DFT code (1 atoms): 9 s on 8 vCPUs (AMD EPYC).", "RPBE points that settle a minimum, and its search for lower states, in the DFT code, 5 runs (81 atoms): 30 to 50 s each on one H100.", "RPBE points that settle a saddle, and its search for lower states, in the DFT code, 6 runs (81 atoms): 39 to 63 s each on one H100.", "RPBE single points that steer the search in the DFT code, 2 runs (81 atoms): 16 to 18 s each on one H100."]}